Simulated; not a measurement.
{"formula": "InAl3P4", "space_group": "P-43m", "property": "a dopant's or impurity's charge states, levels and formation energy", "of": {"defect": "Sc on Al's site"}, "series": ["Guests on Al's site in InAl3P4 (P-43m)", "Sc on Al's site in different crystals"], "results": {"r²SCAN": {"method": {"name": "r²SCAN supercell at one k-point, searched from several starting structures in PBEsol, corrected for its size, and set against HSE06's band edges, with the energies of the states that are stable or nearly so from a larger supercell of 96 atoms", "program": "VASP 6.6.1 for the supercells and the alignment of the band edges, and our DFT code for the host's permittivities, gap in HSE06 and competing phases, with our own scripts for the search, the relaxations and the size correction", "known_error": "As it's run here, against 16 measured levels of s and p elements on a site (12 in Si or Ge), this method was 0.09 eV off on average, or 7% of the gap (34% at worst), where guessing mid-gap is 31% off. That passed our mark. It gave no value for 2 more. The tests of the method as it's run here weren't blind: the calculation, and our rules for which values count, were refined after results on those cases had been seen, though nothing was fitted to them. Formation energies were checked only for 8 interstitial 3d metals in Si, and were 0.43 eV (16%) from measured ones on average, and mostly too low.", "formation_energies": "They are VASP's, all lowered by 0.02 eV, which is our DFT code's difference from it on single points at a charge of 0, each with its own elements. That is because VASP's PAW files here are lighter."}, "values": {"host_band_gap_in_HSE06_eV": 2.4, "stable_charges": [0], "transition_levels": [], "formation_energy_with_fermi_level_at_valence_band_top_eV": {"0": 1.43, "-1": 4.09, "-2": 7.18}, "formation_energy_with_fermi_level_in_mid_gap_eV": 1.43, "growth_for_these_energies": {"favours_the_defect": "most", "chemical_potentials_from_elements_at_0_K_eV": {"Sc": -2.64, "Al": -0.74}, "in_equilibrium_with": ["the phases into which the crystal would decompose, in its place", "solid AlP from the Materials Project", "solid ScP from the Materials Project"]}}, "bader_charges": {"method": "Bader's partition of r²SCAN's density in our DFT code, on VASP's structures and spins, in units of e. They are usually much smaller than formal charges.", "by_the_cell's_charge": {"0": {"guest": 1.74, "atom_that_it_replaces": 2.2, "nearest_neighbours": [{"element": "P", "count": 4, "mean_charge": -1.78, "in_the_perfect_crystal": -1.89}]}}}, "second_code": {"method": "Our DFT code repeated the stable states in r²SCAN as single points on VASP's structures and spins, with its own PAW files and its own energies of the elements. It then searched each for a lower electronic state, with the spin free and the atoms held. The structures, the band edges, any change in a larger supercell and any hydrogen-like estimate are taken from the first calculation, so those aren't checked.", "formation_energy_from_the_elements_in_mid_gap": {"VASP_eV": -0.45, "dft_eV": -0.47, "difference_as_percent": -4.0}, "search_by_charge": {"0": "It found no state more than 0.05 eV lower."}}}, "HSE06": {"method": {"name": "HSE06 supercell at one k-point, with the atoms relaxed from where r²SCAN left them after a search in PBEsol, and corrected for its size, with r²SCAN's changes of energy in a larger supercell of 96 atoms", "program": "Our DFT code, after the semilocal runs in VASP 6.6.1, with our own scripts for the search, the relaxations and the size correction", "known_error": "As it's run here, against 18 measured levels of s and p elements on a site (13 in Si or Ge), this method was 0.08 eV off on average, or 9% of the gap (36% at worst), and mostly too high, where guessing mid-gap is 32% off. That passed our mark. The tests of the method as it's run here weren't blind: the calculation, and our rules for which values count, were refined after results on those cases had been seen, though nothing was fitted to them."}, "values": {"host_band_gap_eV": 2.4, "stable_charges": [0], "transition_levels": []}}, "DD-RSH-CAM": {"method": {"name": "DD-RSH-CAM supercell at one k-point, with the atoms relaxed from where r²SCAN left them after a search in PBEsol, and corrected for its size, with r²SCAN's changes of energy in a larger supercell of 96 atoms", "program": "Our DFT code, after the semilocal runs in VASP 6.6.1, with our own scripts for the search, the relaxations and the size correction", "known_error": "As it's run here, against 16 measured levels of s and p elements on a site (13 in Si or Ge), this method was 0.10 eV off on average, or 10% of the gap (42% at worst), and mostly too high, where guessing mid-gap is 31% off. That passed our mark. It gave no value for 2 more. The tests of the method as it's run here weren't blind: the calculation, and our rules for which values count, were refined after results on those cases had been seen, though nothing was fitted to them."}, "values": {"host_band_gap_eV": 2.55, "stable_charges": [0], "transition_levels": []}}}, "agreement": "The functionals r²SCAN, HSE06 and DD-RSH-CAM agree that this defect stays neutral, with no donor or acceptor level. These results aren't independent: the hybrids start from r²SCAN's structures and spins, or from each other's, and try no other charge, and r²SCAN takes HSE06's band edges.", "formation_energy_from_the_elements_in_mid_gap": {"about": "The guest comes from its element at 0 K, and any atom that it replaces returns to its own, so no compound limits their chemical potentials. The Fermi level is in the middle of HSE06's gap, and each method has its own lowest charge there. The elements have r²SCAN's structures and magnetic orders in each method, but for weak moments and moves worth under 0.05 eV, and any change that r²SCAN found in a larger supercell is added in each. Unless it's noted otherwise, the r²SCAN and rev-vdW-DF2 values are VASP's, shifted by our DFT code's difference from it on single points in r²SCAN. The HSE06 value comes from the same code and supercells as its levels, with no dispersion forces. The rev-vdW-DF2 value comes from single points in VASP on r²SCAN's structures and spins, at each charge within 0.5 eV of the lowest in r²SCAN. HSE06's and rev-vdW-DF2's formation energies haven't been checked against measurements. HSE06's value rests on elemental Sc, and a hybrid is poorly suited to a metal with partly filled d bands.", "r²SCAN": {"program": "VASP, shifted towards our DFT code", "charge": 0, "energy_eV": -0.47}, "HSE06": {"program": "our DFT code", "charge": 0, "energy_eV": -0.51, "by_charge_with_fermi_level_at_valence_band_top_eV": {"0": -0.51}}, "rev-vdW-DF2": {"program": "VASP, shifted towards our DFT code", "charge": 0, "energy_eV": -0.23}, "agreement": {"on_the_sign": "they agree", "spread_eV": 0.28, "spread_as_percent_of_the_mean_size": 69}}, "explaining_quantities": {"about": "These are for the first supercell, and the charges that came out stable, except those whose energy is only an estimate. Each functional relaxes from the last one's structure, and stops once it's predicted to gain under 8 meV more (16 in r²SCAN, after its first step), so distances may be a few hundredths of an Å off its own minimum, or still the last one's. One k-point can split bonds that should be equal, by as much as 6% for a soft centre in a narrow gap, and so a splitting of that size doesn't show a real distortion. A guest's move off its site may be false too. Orbitals are Kohn–Sham ones at the supercell's one k-point, which misses the band edges, and count from that functional's own valence-band top with no correction for the cell's charge, so they aren't transition levels. The nearest atoms needn't all be bonded.", "host_band_edges_on_r²SCAN's_structure_with_the_mean_potentials_aligned": {"r²SCAN": {"valence_band_top_eV": 0.0, "conduction_band_bottom_eV": 2.06}, "HSE06": {"valence_band_top_eV": -0.28, "conduction_band_bottom_eV": 2.12}}, "host_static_permittivity_in_r²SCAN_principal_values": [10.2, 10.2, 10.2], "r²SCAN": {"moments_and_shares": "within VASP's atomic spheres", "nearest_atoms_of_the_replaced_atom_Å": {"P": [2.38, 2.38, 2.38, 2.38]}, "by_charge": {"0": {"nearest_atoms_Å": {"P": [2.54, 2.54, 2.55, 2.54]}, "guest_off_its_site_Å": 0.01, "largest_move_of_a_host_atom_Å": 0.17, "the_cell's_moment_μB": 0, "highest_filled_orbital": {"eV": -0.42, "percent_on_the_guest": 6}, "lowest_empty_orbital": {"eV": 2.27, "percent_on_the_guest": 51}}}}, "HSE06": {"moments_and_shares": "Hirshfeld's and Voronoi's, in our DFT code", "nearest_atoms_of_the_replaced_atom_Å": {"P": [2.38, 2.38, 2.38, 2.39]}, "by_charge": {"0": {"nearest_atoms_Å": {"P": [2.52, 2.53, 2.53, 2.53]}, "guest_off_its_site_Å": 0.01, "largest_move_of_a_host_atom_Å": 0.15, "the_cell's_moment_μB": 0, "highest_filled_orbital": {"eV": -0.47, "percent_on_the_guest": 2}, "lowest_empty_orbital": {"eV": 2.69, "percent_on_the_guest": 15}}}}, "DD-RSH-CAM": {"moments_and_shares": "Hirshfeld's and Voronoi's, in our DFT code", "nearest_atoms_of_the_replaced_atom_Å": {"P": [2.38, 2.38, 2.38, 2.38]}, "by_charge": {"0": {"nearest_atoms_Å": {"P": [2.53, 2.53, 2.53, 2.53]}, "guest_off_its_site_Å": 0.01, "largest_move_of_a_host_atom_Å": 0.16, "the_cell's_moment_μB": 0, "highest_filled_orbital": {"eV": -0.47, "percent_on_the_guest": 2}, "lowest_empty_orbital": {"eV": 2.87, "percent_on_the_guest": 12}}}}}, "structure": {"host": {"relaxed_in": "r²SCAN", "relaxed_by": "our DFT code", "cell": {"a": 5.579}, "sites": [["In", "1a", 0, 0, 0], ["Al", "3c", 0, 0.5, 0.5], ["P", "4e", 0.261, 0.261, 0.261]], "starting_structure": "an ordered model of a disordered alloy, made by putting other elements into a structure from the Materials Project or the Crystallography Open Database and relaxing it with the learned potential PET-OMat"}, "defect_in_r²SCAN": {"supercell_vectors_Å": [[-5.579, -5.579, 5.579], [-5.579, 5.579, 5.579], [-5.579, 0.0, -11.159]], "the_16_nearest_atoms_from_the_guest_by_charge_Å": {"0": [["P", 1.59, 1.4, 1.41], ["P", -1.58, 1.4, -1.42], ["P", 1.56, -1.43, -1.41], ["P", -1.57, -1.43, 1.4], ["In", 0.01, 2.79, 2.79], ["In", 0.0, 2.79, -2.8], ["In", 0.02, -2.82, 2.79], ["In", -0.01, -2.82, -2.8], ["Al", -2.83, -0.02, 2.8], ["Al", 2.83, -0.02, -2.81], ["Al", -2.84, 2.81, -0.01], ["Al", 2.84, 2.82, 0.0], ["Al", 2.84, -0.01, 2.81], ["Al", -2.84, -0.01, -2.82], ["Al", 2.84, -2.84, -0.01], ["Al", -2.84, -2.84, 0.0]]}}}, "notes": {"on all the methods": ["Charges from +2 to −2 were calculated, in a supercell of 48 atoms whose images lie 9.7 Å apart. There, at one mean-value k-point, away from Γ, VASP relaxed 26 defect structures with PBEsol, and then, with r²SCAN, the best at each charge that the defect held. A relaxation stops, often at its first step in the second functional, once it is predicted to gain under 4 meV more in the first or 8 meV in the second (16 after its first step), and that gain is counted. One that runs out of steps may have up to 50 meV left. The size correction (after Kumagai and Oba) uses a static permittivity of 10.2. Of the structures in PBEsol, 8 began from random distortions, at charges of 0 and −1. Where PBEsol left other forms near the best there, the lowest few were relaxed in r²SCAN too. Last, one in PBEsol began from the best structure of a nearby charge. That stage found no clearly lower state that is counted.", "An electron that might trap itself beside it wasn't sought.", "Only the nearest neighbours are listed, so longer bonds may be left out.", "Every value leaves out spin–orbit coupling, which in r²SCAN narrows the host's gap by 0.04 eV (2%).", "The host was relaxed with its symmetry kept. On a coarser k-mesh that both codes took, VASP's gap with the supercell's PAW files differs from our DFT code's in HSE06 by +0.001 eV (+0.1%), and in DD-RSH-CAM by +0.004 eV (+0.1%).", "DD-RSH-CAM's share of exact exchange comes from the electronic permittivity in r²SCAN, and wasn't made self-consistent. Fitted to the screening in the random-phase approximation on r²SCAN's bands, its inverse range is 1.23 Å⁻¹.", "The search can still miss a lower structure. In 91 settled defects of a random sample, twelve further random starting structures at each charge that they held lowered the least energy at some Fermi level by over 0.1 eV in 11, in r²SCAN's first supercell. The median of those falls was 0.4 eV (17% of the gap), and the largest 1.9 eV. Counting unstable charges too, 27 of 424 states fell by over 0.1 eV. This record's values include no such further random structures.", "To scale any error here, 0.1 eV is 4.2% of this crystal's gap in HSE06. The tests and other runs of ours that the methods' notes cite mostly used earlier builds of the programs."], "on r²SCAN": ["Aligned by the mean electrostatic potential, HSE06's valence-band top lies 0.28 eV below r²SCAN's, and its conduction-band bottom 0.06 eV above r²SCAN's, whose gap is 2.06 eV with the supercell's settings. Unless it is said below, a deep level stays put while those edges move, so its depth changes by that edge's shift.", "With r²SCAN, VASP also relaxed the states that are stable or nearly so in a larger supercell, of 96 atoms whose images lie 13.7 Å apart, and corrected them likewise. That changed their energies by +0.01 eV at 0 and 0.00 eV at −1. The results include those changes, while the structures are the first cell's. Any other charge takes the change of the nearest one that was repeated. Counting from the valence-band top, the first cell alone gave no level in the gap.", "The defect is neutral at every Fermi level, with no level in the gap. No negative state was found to be stable in the gap (though the crossing (0/−1) lies only 0.26 eV inside the conduction band).", "At a charge of 0, it has 4 P at 2.54 Å, where Al had 4 P at 2.38 Å.", "These energies put the crystal 12 meV per atom above its competing phases of other formulas, which is within the functional's error, so it is taken as level with them, which narrows the chemical potentials' range or fixes them.", "Where Sc has a partly filled d or f shell, its levels are less sure, since r²SCAN misplaces such a shell.", "With the Fermi level at the valence-band top, the formation energy is 2.92 eV at a charge of +2. By these runs that charge is never stable, and in a larger cell the defect may not keep it.", "At a charge of −2, where it isn't stable, the last carriers may be the band's own, which only so small a cell holds near the defect. HSE06 often makes so wide a gap too narrow, by a few tenths of an eV or, in the widest, by over 2 eV, so levels may lie further from one edge or both than is given, and one just inside the true gap may be missed. The edges' error also passes into the formation energies of charged states, and of those with a shallow or localised carrier.", "The chemical potentials rest on energies at 0 K in r²SCAN, by our DFT code, of the elements, the host and any competing phases, each relaxed within its symmetry and searched for lower magnetic states in small cells. Those phases were picked from lists of known and predicted crystals by earlier calculations and learned potentials' estimates, so one may have been missed. Unmeasured cells that seem to be only the host with a little of the guest weren't counted.", "The formation energy depends only on the difference between the two chemical potentials, and other pairs may give the same."], "on HSE06": ["Our DFT code then relaxed the perfect cell and four of the defect's structures in HSE06, on the same lattice. The perfect cell's atoms moved by up to 0.01 Å, which gained 0.00 eV, and the defect's structures were given the same moves beforehand. The valence-band top and the gap of 2.40 eV are HSE06's by our DFT code for the crystal's own cell, whose atoms were relaxed likewise, but on a k-mesh and with its symmetry kept. That hardly changed the gap.", "At each structure's end our DFT code searched for a lower electronic state, with the net spin free. The atoms were held in that search, so it can miss a state that is lower only once they have moved. For the states that count it found none more than 0.03 eV lower.", "With r²SCAN, VASP also relaxed the states that are stable or nearly so in a larger supercell, of 96 atoms whose images lie 13.7 Å apart, and corrected them likewise. That changed their energies by +0.01 eV at 0 and 0.00 eV at −1. HSE06 wasn't run in that cell, and its energies at those charges are given the same changes. Any other charge takes the change of the nearest one that was repeated.", "The defect is neutral at every Fermi level, with no level found in the gap. No positive state was found to be stable in the gap. No negative state was found to be stable in the gap (though the crossing (0/−1) lies only 0.26 eV inside the conduction band).", "Counting from the valence-band top, the study from r²SCAN's energies, in the same gap, has no level in the gap.", "At a charge of 0, it has 4 P at 2.53 Å, where Al had 4 P at 2.38 Å.", "The defect's own relaxation in HSE06 gained 0.06 eV at +2, 0.01 eV at 0, 0.01 eV at −1 and 0.01 eV at −2.", "Where Sc has a partly filled d or f shell, its levels are less sure, since its starting structures and spins come from semilocal functionals, and a hybrid too can misplace such a shell.", "HSE06 often makes so wide a gap too narrow, by a few tenths of an eV or, in the widest, by over 2 eV, so levels may lie further from one edge or both than is given, and one just inside the true gap may be missed."], "on DD-RSH-CAM": ["Our DFT code then relaxed the perfect cell and four of the defect's structures in DD-RSH-CAM, on the same lattice. The perfect cell's atoms hardly moved. The valence-band top and the gap of 2.55 eV are DD-RSH-CAM's by our DFT code for the crystal's own cell, whose atoms were relaxed likewise, but on a k-mesh and with its symmetry kept. That hardly changed the gap. DD-RSH-CAM's share of exact exchange falls from 100% at short range to 13% at long range, which is the inverse of the crystal's electronic permittivity, and is half way between at 0.4 Å.", "At each structure's end our DFT code searched for a lower electronic state, with the net spin free. The atoms were held in that search, so it can miss a state that is lower only once they have moved. For the states that count it found none more than 0.03 eV lower.", "With r²SCAN, VASP also relaxed the states that are stable or nearly so in a larger supercell, of 96 atoms whose images lie 13.7 Å apart, and corrected them likewise. That changed their energies by +0.01 eV at 0 and 0.00 eV at −1. DD-RSH-CAM wasn't run in that cell, and its energies at those charges are given the same changes. Any other charge takes the change of the nearest one that was repeated.", "The defect is neutral at every Fermi level, with no level found in the gap. No positive state was found to be stable in the gap. No negative state was found to be stable in the gap (though the crossing (0/−1) lies only 0.19 eV inside the conduction band).", "Counting from the valence-band top, the study from r²SCAN's energies, in HSE06's gap of 2.4 eV, has no level in the gap.", "At a charge of 0, it has 4 P at 2.53 Å, where Al had 4 P at 2.38 Å.", "The defect's own relaxation in DD-RSH-CAM gained 0.04 eV at +2, 0.00 eV at 0, 0.01 eV at −1 and 0.01 eV at −2.", "Where Sc has a partly filled d or f shell, its levels are less sure, since its starting structures and spins come from semilocal functionals, and a hybrid too can misplace such a shell."]}, "run_times": ["HSE06 single point, with a search for lower states, in our DFT code (48 atoms): 54 s on 8 vCPUs (AMD EPYC).", "HSE06 relaxation, with a search for lower states, in our DFT code, 5 runs (48 atoms): 34 to 391 s each on 8 vCPUs (AMD EPYC, Intel Xeon).", "HSE06 band edges of the host in our DFT code, 2 runs (8 atoms): 5 to 9 s each on 16 vCPUs (AMD EPYC).", "HSE06 relaxation of the host's own cell in our DFT code (8 atoms): 13 s on 8 vCPUs (AMD EPYC).", "DD-RSH-CAM single point, with a search for lower states, in our DFT code (48 atoms): 67 s on 8 vCPUs (AMD EPYC).", "DD-RSH-CAM relaxation, with a search for lower states, in our DFT code, 5 runs (48 atoms): 33 to 523 s each on 8 vCPUs (AMD EPYC, Intel Xeon).", "DD-RSH-CAM band edges of the host in our DFT code, 2 runs (8 atoms): 6 to 10 s each on 16 vCPUs (AMD EPYC).", "DD-RSH-CAM relaxation of the host's own cell in our DFT code (8 atoms): 36 s on 8 vCPUs (Intel Xeon).", "HSE06 single point of a reference in our DFT code, 2 runs (1 to 2 atoms): 11 to 18 s each on 8 vCPUs (AMD EPYC).", "r²SCAN single point, with a search for lower states, in our DFT code, 2 runs (48 atoms): 22 to 23 s each on 8 vCPUs (AMD EPYC).", "r²SCAN single point of a reference in our DFT code, 2 runs (1 to 2 atoms): 7 s each on 8 vCPUs (AMD EPYC, Intel Xeon)."]}